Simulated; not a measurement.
{"formula": "BP", "crystal": "BP", "space_group": "F-43m", "property": "how much a point defect lowers the lattice thermal conductivity", "of": {"defect": "Cu between the atoms", "charge": 1, "unpaired_electrons": 0, "masses_amu": {"Cu": 63.5}, "1e20_per_cm3_as_percent_of_the_atoms": 0.12}, "series": ["Defects between the atoms in BP, at a charge of +1, as scatterers of heat", "Cu between the atoms in BP, at each charge, as a scatterer of heat", "Cu between the atoms in different crystals, at a charge of +1, as a scatterer of heat"], "method": {"programs": "VASP 6.6.1 for the forces, phono3py 4.13 for three-phonon scattering and the Boltzmann equation, FourPhonon 1.3 for four-phonon scattering, and our own scripts for the sum over the three lowest branches, isotope scattering (by Tamura's formula), relaxations, force constants and T-matrix", "steps": ["The defect's spin and starting structure were taken from a separate search of ours in VASP, among several structures. By that search's energies in r²SCAN, set against HSE06's band edges, this is its stable charge for Fermi levels from 0 to 1.91 eV above the valence-band top, in a gap of 1.96 eV.", "It was relaxed in r²SCAN in supercells of 64 and 216 sites, and from r²SCAN's structure in HSE06 and in PBEsol in 64, each at that method's own lattice constants, in a uniform background charge. Since one k-point can distort a defect in the small supercell, r²SCAN relaxed it there with 4 symmetric ones, and the force that one alone then leaves was taken out of the other two methods' relaxations. Its distances and stretching constants are given for the large supercell in r²SCAN, and for the small one in the other two.", "In each of those, force constants were calculated for the guest and its first neighbours, and for any far-moved or spin-bearing atoms and their neighbours, by moves of ±0.02 Å, with symmetry used for equivalent atoms. HSE06 and PBEsol take the change from the small supercell to the large one from r²SCAN. Further out, to about 9 Å, the change in the force constants comes from the defect's strain and the pure crystal's third-order constants.", "Each phonon's rate of scattering is the T-matrix's, which holds to all orders for one defect in an endless crystal (after Mingo and others, 2010). It's averaged over the defect's orientations, multiplied by the concentration, and added to the phonon's other rates. A rate that is given for a frequency is a weighted mean over the phonons within about 12% of it, each scaled to it as the fourth power (or within about 20% and as the square, for the pure crystal's). So near a sharp resonance it can be far from the rate at that very frequency. Mass and bonds interfere, so their separate parts don't add up to the whole. A resonance here is a frequency at which one scattering channel's phase shift rises through an odd multiple of π/2, where that channel scatters as strongly as it can. It may be sharp or very broad, and is counted only if the shift goes on by at least 0.1π before it falls back. The shifts are found with the crystal's spectrum smoothed over about 0.2% of its highest frequency, so a resonance that needs a sharper feature of that spectrum, such as a flat band's edge, isn't counted. In 200 tests on coarser grids of frequencies and wavevectors, 96% gave the same result within 3%. In the others the lowest resonance moved by up to 60%, or was found on only one grid.", "The pure crystal was relaxed in each method, at 0 K and with no thermal expansion. HSE06's was relaxed in r²SCAN with the hybrid's change in the forces and stress added, as found in a supercell of 64 atoms.", "Its harmonic force constants come from moving each atom by ±0.02 Å, in r²SCAN in a supercell of 216 atoms. HSE06's and PBEsol's are those, plus the method's own difference from r²SCAN in 64 atoms. Each supercell has one k-point, away from Γ, and a cutoff of 420 eV. The dipoles' long-range part has VASP's Born charges in PBEsol, and the electronic permittivity in r²SCAN from our DFT code.", "Its third- and fourth-order constants were fitted to the forces in small, randomly shaken supercells, in r²SCAN and in PBEsol. HSE06 has no fit of its own. It takes r²SCAN's, with the third order multiplied by 1.04, the ratio of the two methods' cubic forces in one shaken supercell.", "The conductivity is the lattice's alone, with three-phonon, four-phonon and natural isotope scattering, and is a mean over directions unless one is named. Relaxation times were summed over a mesh of 29,791 wavevectors, except in the three lowest branches, which our own script summed over 6,000 distinct ones that crowd towards Γ. There the three- and four-phonon rates are interpolated, with the three-phonon ones near Γ calculated on meshes two and four times as fine. For longer waves than were calculated, both are taken to fall as the square of the frequency. What the full solution of the Boltzmann equation adds to the relaxation times' result was taken from a mesh of 9,261 wavevectors, and the tunnelling between branches was added."], "known_error": "This method missed our pass mark against measurements at 300 K. For 11 impurities that give few free carriers, r²SCAN's added thermal resistivity is typically off by a factor of 1.6, either way, where the mark was 1.5. The worst three are off by 2.5 to 3, and the conductivity itself typically by 22%. Of 21 pairs of their samples that differ clearly, 15 are in the right order. A twelfth impurity gave no result. No interstitial is in that check. It's much worse for dopants that give free carriers. For five in Si, 3C-SiC and GaN, the measured added resistivity is typically four times r²SCAN's, and can be far more, probably because the carriers' own scattering is left out. So these values aren't those of a crystal with that many free carriers. The change in the force constants is cut off beyond the nearest atoms, in every method alike. Against r²SCAN's own forces for a frozen sound wave, on ten dopants, that put the bonds' part of the scattering off by about 10% in the middle of the acoustic band, and by a typical factor of 1.5 (2.7 at worst) at the lowest frequencies tested, either way. Against published calculations of 12 defects, r²SCAN's added resistivity is within 40% for nine. For three shallow dopants it's about two to four times smaller than theirs, which we haven't explained."}, "results": {"r²SCAN": {"mean_conductivity_at_300_K_without_free_carriers_W_per_m_K": {"pure": 452, "1e17 per cm³": 446, "1e18 per cm³": 419, "1e19 per cm³": 337, "1e20 per cm³": 179, "1e21 per cm³": 58.8}, "defects_per_cm3_that_lower_it_by": {"a tenth": 1.7e+18, "half": 5.3e+19}, "with_1e20_defects_per_cm3": {"fall_at_300_K_percent": 60, "added_thermal_resistivity_at_300_K_m_K_per_kW": 3.4, "conductivity_at_300_K_with_part_of_the_scattering_W_per_m_K": {"the change of the bonds alone, as if the guest had no mass": 275}, "other_conductivities_W_per_m_K": {"at 200 K": {"pure": 903, "with_defects": 270}, "at 400 K": {"pure": 297, "with_defects": 138}, "at 600 K": {"pure": 177, "with_defects": 97.1}, "with boundaries that limit free paths to 20 nm, at 300 K": {"pure": 34.1, "with_defects": 29.5}, "with boundaries that limit free paths to 100 nm, at 300 K": {"pure": 105, "with_defects": 71.3}, "with boundaries that limit free paths to 1000 nm, at 300 K": {"pure": 272, "with_defects": 121}}, "below_which_half_of_the_heat_is_carried_by_relaxation_times_at_300_K": {"frequency_THz": {"pure": 5.7}, "free_path_nm": {"pure": 540}}, "mean_scattering_rates_of_phonons_at_300_K_per_ns": {"1.5 THz": {"by_the_defects": 0.26, "by_their_bonds_alone": 0.038, "in_the_pure_crystal": 2.3}, "2 THz": {"by_the_defects": 1.2, "by_their_bonds_alone": 0.13, "in_the_pure_crystal": 4.8}, "3 THz": {"by_the_defects": 27, "by_their_bonds_alone": 0.7, "in_the_pure_crystal": 7.2}, "4 THz": {"by_the_defects": 520, "by_their_bonds_alone": 2.6, "in_the_pure_crystal": 6.8}, "6 THz": {"by_the_defects": 35, "by_their_bonds_alone": 22, "in_the_pure_crystal": 15}, "8 THz": {"by_the_defects": 48, "by_their_bonds_alone": 48, "in_the_pure_crystal": 36}}}, "lowest_resonance": {"frequency_THz": 3.8}, "the_guest's_neighbours": [{"to": "4 B", "distance_Å": 2.05, "stretching_constant_eV_per_Å2": 6.4}, {"to": "6 P", "distance_Å": 2.36, "stretching_constant_eV_per_Å2": 3.9}], "principal_stiffnesses_against_moving_that_atom_alone_eV_per_Å2": {"Cu": [8.9, 8.9, 8.9]}}, "HSE06": {"mean_conductivity_at_300_K_without_free_carriers_W_per_m_K": {"pure": 513, "1e17 per cm³": 507, "1e18 per cm³": 476, "1e19 per cm³": 373, "1e20 per cm³": 188, "1e21 per cm³": 62.2}, "defects_per_cm3_that_lower_it_by": {"a tenth": 1.6e+18, "half": 4.4e+19}, "with_1e20_defects_per_cm3": {"fall_at_300_K_percent": 63, "added_thermal_resistivity_at_300_K_m_K_per_kW": 3.4, "conductivity_at_300_K_with_part_of_the_scattering_W_per_m_K": {"the change of the bonds alone, as if the guest had no mass": 306}, "other_conductivities_W_per_m_K": {"at 200 K": {"pure": 1010, "with_defects": 283}, "at 400 K": {"pure": 339, "with_defects": 145}, "at 600 K": {"pure": 202, "with_defects": 104}, "with boundaries that limit free paths to 20 nm, at 300 K": {"pure": 35.3, "with_defects": 29.9}, "with boundaries that limit free paths to 100 nm, at 300 K": {"pure": 112, "with_defects": 72.0}, "with boundaries that limit free paths to 1000 nm, at 300 K": {"pure": 305, "with_defects": 122}}, "below_which_half_of_the_heat_is_carried_by_relaxation_times_at_300_K": {"frequency_THz": {"pure": 5.9}, "free_path_nm": {"pure": 550}}, "mean_scattering_rates_of_phonons_at_300_K_per_ns": {"1.5 THz": {"by_the_defects": 0.23, "by_their_bonds_alone": 0.031, "in_the_pure_crystal": 2.2}, "2 THz": {"by_the_defects": 0.98, "by_their_bonds_alone": 0.1, "in_the_pure_crystal": 4.2}, "3 THz": {"by_the_defects": 16, "by_their_bonds_alone": 0.56, "in_the_pure_crystal": 6.2}, "4 THz": {"by_the_defects": 590, "by_their_bonds_alone": 2.0, "in_the_pure_crystal": 6.6}, "6 THz": {"by_the_defects": 43, "by_their_bonds_alone": 16, "in_the_pure_crystal": 12}, "8 THz": {"by_the_defects": 56, "by_their_bonds_alone": 45, "in_the_pure_crystal": 32}}}, "lowest_resonance": {"frequency_THz": 4.0}, "the_guest's_neighbours": [{"to": "4 B", "distance_Å": 2.05, "stretching_constant_eV_per_Å2": 6.7}, {"to": "6 P", "distance_Å": 2.35, "stretching_constant_eV_per_Å2": 4.4}], "principal_stiffnesses_against_moving_that_atom_alone_eV_per_Å2": {"Cu": [9.8, 9.8, 9.8]}}, "PBEsol": {"mean_conductivity_at_300_K_without_free_carriers_W_per_m_K": {"pure": 475, "1e17 per cm³": 470, "1e18 per cm³": 438, "1e19 per cm³": 341, "1e20 per cm³": 173, "1e21 per cm³": 58.9}, "defects_per_cm3_that_lower_it_by": {"a tenth": 1.5e+18, "half": 4.2e+19}, "with_1e20_defects_per_cm3": {"fall_at_300_K_percent": 63, "added_thermal_resistivity_at_300_K_m_K_per_kW": 3.7, "conductivity_at_300_K_with_part_of_the_scattering_W_per_m_K": {"the change of the bonds alone, as if the guest had no mass": 287}, "other_conductivities_W_per_m_K": {"at 200 K": {"pure": 938, "with_defects": 266}, "at 400 K": {"pure": 314, "with_defects": 133}, "at 600 K": {"pure": 187, "with_defects": 94.5}, "with boundaries that limit free paths to 20 nm, at 300 K": {"pure": 33.5, "with_defects": 28.4}, "with boundaries that limit free paths to 100 nm, at 300 K": {"pure": 104, "with_defects": 67.1}, "with boundaries that limit free paths to 1000 nm, at 300 K": {"pure": 280, "with_defects": 113}}, "below_which_half_of_the_heat_is_carried_by_relaxation_times_at_300_K": {"frequency_THz": {"pure": 5.5}, "free_path_nm": {"pure": 600}}, "mean_scattering_rates_of_phonons_at_300_K_per_ns": {"1.5 THz": {"by_the_defects": 0.27, "by_their_bonds_alone": 0.035, "in_the_pure_crystal": 2.5}, "2 THz": {"by_the_defects": 1.2, "by_their_bonds_alone": 0.12, "in_the_pure_crystal": 4.5}, "3 THz": {"by_the_defects": 25, "by_their_bonds_alone": 0.65, "in_the_pure_crystal": 5.9}, "4 THz": {"by_the_defects": 530, "by_their_bonds_alone": 2.5, "in_the_pure_crystal": 6.4}, "6 THz": {"by_the_defects": 41, "by_their_bonds_alone": 25, "in_the_pure_crystal": 13}, "8 THz": {"by_the_defects": 56, "by_their_bonds_alone": 45, "in_the_pure_crystal": 41}}}, "lowest_resonance": {"frequency_THz": 3.8}, "the_guest's_neighbours": [{"to": "4 B", "distance_Å": 2.05, "stretching_constant_eV_per_Å2": 6.6}, {"to": "6 P", "distance_Å": 2.35, "stretching_constant_eV_per_Å2": 4.1}], "principal_stiffnesses_against_moving_that_atom_alone_eV_per_Å2": {"Cu": [9.4, 9.4, 9.4]}}}, "agreement": "At 300 K, 1e20 of these defects per cm³ lower the mean conductivity by 60% in r²SCAN, 63% in HSE06 and 63% in PBEsol. So the methods agree closely on the added resistivity, whose largest value is 1.09 times the smallest. The lowest resonance is at 3.8 THz in r²SCAN, 4.0 THz in HSE06 and 3.8 THz in PBEsol.", "structure": {"host": {"cell_in_Å": {"r²SCAN": {"a": 4.532}, "HSE06": {"a": 4.516}, "PBEsol": {"a": 4.521}}, "sites_in_r²SCAN": [["B", "4a", 0.0, 0.0, 0.0], ["P", "4c", 0.25, 0.25, 0.25]], "starting_structure": "a measured one from the Crystallography Open Database"}, "the_guest's_place_in_r²SCAN_as_fractions_of_the_cell": [0.249, 0.25, 0.75], "nearby_atoms_in_r²SCAN_in_Å_from_the_guest_with_x_along_a_and_y_in_the_plane_of_a_and_b": [["Cu", 0.0, 0.0, 0.0], ["B", -1.18, -1.18, 1.18], ["B", 1.19, 1.19, 1.18], ["B", -1.18, 1.19, -1.19], ["B", 1.19, -1.18, -1.19], ["P", 0.0, 0.0, 2.36], ["P", -2.36, 0.0, 0.0], ["P", 0.0, 2.36, 0.0], ["P", 0.0, -2.36, 0.0], ["P", 2.36, 0.0, 0.0], ["P", 0.0, 0.0, -2.36]]}, "notes": {"on all the methods": ["These values are for this defect alone, spread at random, with no clusters or precipitates. The higher concentrations may be far more than the crystal can dissolve.", "A charged defect comes with free carriers or with other defects that balance its charge, and their own scattering is left out, as is any heat that carriers conduct. For a shallow dopant, the free carriers can scatter more than the dopant does.", "Spin–orbit coupling is left out.", "In r²SCAN, the added resistivity at 1e20 per cm³ changes by 0.25% without the finest mesh of wavevectors, by relaxation times.", "The pure crystal's own force constants and scattering rates were calculated once beforehand, in 77 core-hours, which the runs below leave out.", "VASP prints its BRMIX warning once in a charged cell's first, rough run, since that starts from neutral atoms' density. That one is harmless."]}, "run_times": ["r²SCAN relaxation in VASP (65 atoms): 482 s on 32 vCPUs (AMD EPYC).", "r²SCAN relaxation in VASP, 2 runs (65 to 217 atoms): 259 to 1,661 s each on 16 vCPUs (AMD EPYC, Intel Xeon).", "r²SCAN force constants in VASP, 4 runs (65 to 217 atoms): 318 to 1,369 s each on 16 vCPUs (AMD EPYC).", "the change in the force constants, and the supercell's stability, 4 runs: 2 s each on 4 vCPUs (AMD EPYC, Intel Xeon).", "the T-matrix, and the Boltzmann equation in phono3py, 3 runs: 272 to 358 s each on 16 vCPUs (AMD EPYC, Intel Xeon).", "the scattering's phase shifts, for any resonances, 3 runs: 69 to 95 s each on 16 vCPUs (AMD EPYC, Intel Xeon).", "HSE06 relaxation in VASP (65 atoms): 178 s on 16 vCPUs (AMD EPYC).", "HSE06 force constants in VASP (65 atoms): 1,094 s on 16 vCPUs (AMD EPYC).", "PBEsol relaxation in VASP (65 atoms): 42 s on 16 vCPUs (Intel Xeon).", "PBEsol force constants in VASP (65 atoms): 183 s on 16 vCPUs (AMD EPYC)."]}